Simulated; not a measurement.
{"formula": "Sc3BiSb2", "space_group": "C2/c", "property": "orbital make-up of the electronic states", "method": {"name": "r²SCAN+rVV10, with Löwdin's projections of the states", "program": "our DFT code", "known_error": "In our tests on 61 crystals, our DFT code and VASP agreed within 0.05 eV on a centre and 1 point on a share nine times in ten, but another choice of orbitals often changes a share by 10 to 60% of itself, and typically moves a centre by 0.1 eV, or by 0.3 for an early metal's d and 0.7 for a metal's p."}, "notes": ["Our DFT code projects the states on free atoms' orbitals, made orthogonal by Löwdin's method, and our own script averages over energy, so counts and shares are approximate.", "A shell's centre is the mean energy of the middle 80% of its filled states, over all its element's atoms, and its marks are the means around their 10% and 90% points. Its count includes its share of the bonds, so a formally empty shell has one too.", "Energies are from the Fermi level, and states are counted down to −17 eV. A shell may have gaps between its marks, so its centre is a mean and needn't be a level. Weight in a distant band can pull a mark far out, and the centre too.", "Densities of states are of both spins, and are converged to about 5%, except beside narrow peaks and in dips. Those at the Fermi level are averaged over about 0.1 eV, so beside a steep edge they take in its tail.", "The rest of the states lies in shells that aren't named, such as most elements' outer s, or in no orbital, as between the atoms. Most metals' empty p shells aren't projected on, so their neighbours' counts and shares take in part of that weight.", "The d shell of Sc is wide enough to take in part of the neighbours' states, so its weight in the filled states and at the Fermi level can be too high.", "These states are calculated without spin–orbit coupling, which would split Bi 6p and Sb 5p."], "values": {"filled_shells": {"Sc 3d": {"electrons_per_atom": 1.8, "centre_eV": -2.18, "lower_mark_eV": null, "upper_mark_eV": -0.9}, "Bi 6s": {"electrons_per_atom": 1.7, "centre_eV": -11.05, "lower_mark_eV": -11.5, "upper_mark_eV": -9.5}, "Bi 6p": {"electrons_per_atom": 4.0, "centre_eV": -2.43, "lower_mark_eV": -4.1, "upper_mark_eV": -1.1}, "Sb 5s": {"electrons_per_atom": 1.6, "centre_eV": -9.44, "lower_mark_eV": -9.9, "upper_mark_eV": -8.2}, "Sb 5p": {"electrons_per_atom": 4.0, "centre_eV": -2.6, "lower_mark_eV": -4.1, "upper_mark_eV": -1.3}}, "states_at_the_fermi_level_per_eV_per_atom": 0.15, "mean_states_per_eV_per_atom_in_ranges_from_the_fermi_level": {"−1.5 to 0 eV": 0.37, "−0.3 to 0 eV": 0.13, "0 to 0.3 eV": 0.17, "0 to 1.5 eV": 0.57}, "shares_at_the_fermi_level_percent": {"Sc 3d": 69, "Sb 5p": 17, "Bi 6p": 10, "the rest": 4}, "states_at_the_fermi_level_per_eV_per_atom_of_its_element": {"Sc 3d": 0.2, "Bi 6s": 0.001, "Bi 6p": 0.09, "Sb 5s": 0.001, "Sb 5p": 0.074}}, "structure": {"cell": {"a": 7.229, "b": 12.51, "c": 7.23, "beta": 109.45}, "sites": [["Sc", "4c", 0.25, 0.25, 0], ["Sc", "8f", 0.2431, 0.0854, 0.4982], ["Bi", "4e", 0, 0.5816, 0.25], ["Sb", "4e", 0, 0.2519, 0.25], ["Sb", "4e", 0, 0.9164, 0.25]], "relaxed_in": "r²SCAN+rVV10", "starting_structure": "a calculated one from the Alexandria database"}, "ground_state": {"method": "r²SCAN+rVV10", "program": "our DFT code", "energy_above_hull_meV_per_atom": 5, "magnetic_order": "none"}, "notes_on_the_results": {"notes": ["Part of Sc 3d lies far down, among the s bands, which pull its lower mark down to −6.2 eV, so that isn't given as a value.", "Within 1.5 eV of the Fermi level the density of states, per eV and atom and averaged over about 0.1 eV, is highest (1.39) at the upper end of that range. Within 1.5 eV of the Fermi level it is lowest (0.13) at −0.30 eV."]}, "run_times": {"this_property": ["Our DFT code, r²SCAN+rVV10 single point with density of states (12 atoms, 180 k-points, 1,210-point k-mesh for the density of states): 84 s on 16 vCPUs (Intel Xeon)."]}}